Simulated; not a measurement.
{"formula": "NaPbB5O9", "space_group": "P2_1/c", "property": "point defect", "of": {"defect": "O vacancy", "site": ["O", "4e", 0.4309, 0.6264, 0.7312]}, "method": {"name": "HSE06 supercell at one k-point, with the atoms held where r²SCAN left them after a search in PBEsol, and corrected for its size", "program": "VASP 6.6.1, with our DFT code for the band gap and the permittivities, and pydefect 0.10.1 for the correction", "known_error": "Seven anion vacancies' levels were 0.5 eV from measured ones on average."}, "notes": ["In such a compound of Pb, HSE06's gap may be too wide as well as too narrow, and the levels' depths err with it.", "The remaining notes are on the crystal's structure and ground state.", "The gap in r²SCAN is typically 20 to 30% too narrow, by our tests.", "With spin–orbit coupling a gap in r²SCAN is usually too narrow, so it needn't be nearer the real one than the gap without."], "caution": "Some of these results are doubtful; see the notes after them.", "structure": {"cell": {"a": 6.525, "b": 13.067, "c": 8.594, "beta": 104.74}, "sites": [["Na", "4e", 0.0351, 0.0886, 0.3704], ["Pb", "4e", 0.4107, 0.7112, 0.4442], ["B", "4e", 0.0449, 0.1516, 0.8535], ["B", "4e", 0.0806, 0.2455, 0.1178], ["B", "4e", 0.2934, 0.5516, 0.7538], ["B", "4e", 0.3349, 0.1129, 0.7257], ["B", "4e", 0.4105, 0.562, 0.1314], ["O", "4e", 0.0044, 0.6733, 0.4933], ["O", "4e", 0.0107, 0.7436, 0.7556], ["O", "4e", 0.0828, 0.5636, 0.7211], ["O", "4e", 0.2463, 0.1934, 0.6024], ["O", "4e", 0.267, 0.1287, 0.8706], ["O", "4e", 0.2722, 0.0139, 0.6492], ["O", "4e", 0.3334, 0.6526, 0.0731], ["O", "4e", 0.3715, 0.0426, 0.3181], ["O", "4e", 0.4309, 0.6264, 0.7312]], "relaxed_in": "r²SCAN", "starting_structure": "a measured one from the Crystallography Open Database"}, "values": {"host_band_gap_eV": 5.95, "stable_charges": [2, 0], "further_charges_may_be_stable": true, "transition_levels": [{"charges": "+2/0", "above_valence_band_eV": 3.39, "below_conduction_band_eV": 2.56}]}, "ground_state": {"method": "r²SCAN", "program": "our DFT code", "energy_above_hull_meV_per_atom": 0, "magnetic_order": "none"}, "notes_on_the_results": {"notes": ["Charges from +2 to 0 were calculated, in a supercell of 128 atoms whose images lie 9.4 Å apart. There, at one mean-value k-point, away from Γ, VASP relaxed nine defect structures with PBEsol, and then, with r²SCAN, the best at each charge that the defect held. A relaxation stops, often at its first step in the second functional, once it is predicted to gain under 4 meV more in the first or 8 meV in the second, and that gain is counted. One that runs out of steps may have up to 50 meV left. The size correction (after Kumagai and Oba) uses a static permittivity of 6.2 to 10.6 by axis. Of three sites it is on the one that is lowest at a charge of +2, by 0.58 and 0.68 eV in PBEsol. Its other charges were started only there, and on another site its levels may differ. Of the nine sites that O has, only three were calculated.", "VASP then ran HSE06 on three of the defect's structures and on the perfect cell, with the atoms held. Those are the states that were stable in r²SCAN or might become so, and the hybrid hasn't tested any other charge. The valence-band top is the perfect cell's highest level, moved by r²SCAN's step from its k-point to the true top, and the gap of 5.9 eV is HSE06's by our DFT code. These values leave out spin–orbit coupling, which narrows the ground state's gap by 0.43 eV.", "As the Fermi level rises through the gap, the defect's charge goes from +2 to 0. (+2/0) lies 3.39 eV above the valence-band top and 2.56 eV below the conduction-band bottom. It takes more than one electron at once (negative U), and there the charge +1 lies 0.43 eV higher. No negative state was found to be stable in the gap.", "Counting from the valence-band top, the study from r²SCAN's energies, in the same gap, has (+2/0) at 3.31 eV.", "At a charge of +2, its 2 nearest B (at first 1.37 to 1.49 Å away) move about 0.45 Å outwards. At a charge of 0, its 2 nearest B (at first 1.37 to 1.49 Å away) move about 0.25 Å inwards.", "No run was made at a negative charge, since the search stops where PBEsol shows no level of the defect's own for more electrons, so such a state isn't ruled out.", "The remaining notes are on the crystal's structure and ground state.", "The ground state's band edges weren't searched for again with spin–orbit coupling, so its gap with that may be too wide."]}, "run_times": {"this_property": ["Our DFT code, r²SCAN single point (64 atoms, 20 k-points): 11 s on 16 vCPUs (AMD EPYC).", "Our DFT code, HSE06 single point with band energies (64 atoms, 8 k-points, bands at 1 k-point): 4.0 min on 32 vCPUs (AMD EPYC).", "Our DFT code, r²SCAN single point with band energies (64 atoms, 45 k-points, bands at 4 k-points): 17 s on 16 vCPUs (AMD EPYC).", "Our DFT code, r²SCAN DFPT Γ-point phonons, permittivity and Born charges with their ground state (64 atoms, 20 k-points, further k-points of its own for the field's response): 5.8 min on 16 vCPUs (AMD EPYC).", "pydefect, finite-size charge corrections, 10 runs: 2 to 4 s each on 4 vCPUs (AMD EPYC), summing to 31 s.", "Its runs, timed or not, include those on the perfect crystal, and the semilocal search for the defect's structures."]}}